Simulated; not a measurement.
{"formula": "CaNb2F11", "space_group": "Ibam", "property": "electric field gradients and quadrupole couplings", "method": {"name": "r²SCAN", "program": "dft", "known_error": "In our tests on 74 crystals, none a known magnet or with a U, 83 quadrupole couplings lay typically 10% from the measured ones, but small ones can be far off, and in four salts with nearly degenerate d orbitals Fe's Mössbauer splittings were mostly 1.6 to 3 times too large."}, "notes": ["The gradients are for atoms at rest. Vzz is the tensor's principal value of largest size. A coupling is the size of eQVzz/h, for the isotope's tabulated quadrupole moment Q (Stone, IAEA, INDC(NDS)-0833, 2021). A site's number counts its element's sites in the structure's order.", "The gradients are those of the magnetic state, whose order, uneven filling of the orbitals or slight distortion can give a site a gradient or an asymmetry that the structure's symmetry forbids. Where it makes a site's atoms differ, the largest is given. An NQR line leaves out the hyperfine field of that order, which would split it.", "The remaining notes are on the crystal's structure and ground state.", "Without a U, r²SCAN can turn an insulating oxide or halide with moments into a metal.", "r²SCAN can give a metal moments that are too large, or that the real one lacks, and can choose the wrong order."], "caution": "Some of these results are doubtful; see the notes after them.", "structure": {"cell": {"a": 7.649, "b": 9.839, "c": 10.565}, "sites": [["Ca", "4a", 0, 0, 0.25], ["Nb", "8j", 0.1352, 0.3191, 0], ["F", "4d", 0.5, 0, 0], ["F", "8j", 0.1323, 0.7163, 0], ["F", "16k", 0.0985, 0.1869, 0.134], ["F", "16k", 0.2402, 0.0756, 0.373]], "relaxed_in": "r²SCAN", "starting_structure": "a calculated one from the Alexandria database"}, "values": {"sites": {"Ca": {"Vzz_1e21_V_per_m2": 1.44, "asymmetry": 0.68, "isotope": "43Ca", "quadrupole_coupling_size_MHz": 1.42, "highest_NQR_line_MHz": 0.29}, "Nb": {"Vzz_1e21_V_per_m2": -6.79, "asymmetry": 0.94, "Vzz_axis": "along c", "isotope": "93Nb", "quadrupole_coupling_size_MHz": 52.5, "highest_NQR_line_MHz": 8.09}, "F1": {"Vzz_1e21_V_per_m2": 14.1, "asymmetry": 0.37}, "F2": {"Vzz_1e21_V_per_m2": 14.0, "asymmetry": 0.03}, "F3": {"Vzz_1e21_V_per_m2": 7.93, "asymmetry": 0.65}, "F4": {"Vzz_1e21_V_per_m2": 7.75, "asymmetry": 0.42}}}, "ground_state": {"method": "r²SCAN", "program": "dft", "energy_above_hull_meV_per_atom": 15, "magnetic_order": "ferromagnetic", "kind_of_order_is_decided_in_this_method": false}, "notes_on_the_results": {"notes": ["By Löwdin's projections, Nb's d orbitals hold 2.74 electrons, and dxy + dx²−y² − (dxz + dyz)/2 − dz² is −0.20, with z along the axis of Vzz. These counts move charge from anions to cations, so they compare only between sites with like neighbours, and to about 0.03 electron. A positive imbalance makes Vzz more positive, but uneven p orbitals, which aren't counted, often outweigh it.", "At Ca, F1, F2, F3 and F4, a coarser mesh of k-points may change the gradient by up to a quarter, or by 0.04 × 10²¹ V/m² where it is small.", "Where the asymmetry is near 1, Vzz's sign and axis say little.", "The remaining notes are on the crystal's structure and ground state.", "The magnetic order is undecided, since the lowest states are too close to rank with confidence."]}, "run_times": {"this_property": ["r²SCAN single point with electric field gradients, 2 runs (28 atoms, spin-polarised): 34 s (144 k-points) and 59 s (288 k-points) on 16 vCPUs (AMD EPYC).", "r²SCAN single point (28 atoms, 256 k-points, spin-polarised): 90 s on 16 vCPUs (AMD EPYC).", "Together these used 49 vCPU-minutes."]}}